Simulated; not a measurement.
{"formula": "CsGeVCl6", "space_group": "P312", "property": "orbital make-up of the electronic states", "method": {"name": "r²SCAN+U+rVV10 (U = 1 eV on V), with Löwdin's projections of the states", "program": "our DFT code", "known_error": "In our tests on eleven compounds of Cr to Ni, VASP's U, which acts on other orbitals than our DFT code's, gave the d states 1 to 9 points more of the valence edge, in one made the lowest empty state another band's, and moved the d states' centre up by up to 0.4 eV and the anion's p down by up to 0.6 in the five where those were compared, while another choice of orbitals often changes a share by 10 to 60% of itself."}, "notes": ["Our DFT code projects the states on free atoms' orbitals, made orthogonal by Löwdin's method, and our own script averages over energy, so counts and shares are approximate.", "A shell's centre is the mean energy of the middle 80% of its filled states, over all its element's atoms, and its marks are the means around their 10% and 90% points. Its count includes its share of the bonds, so a formally empty shell has one too.", "Energies are from the valence-band top, and states are counted down to −17 eV. A shell may have gaps between its marks, so its centre is a mean and needn't be a level. Weight in a distant band can pull a mark far out, and the centre too.", "The U lowers the filled states of the shell that it acts on and raises the empty ones, so these figures depend on its size.", "The shares of the highest filled and the lowest empty state are means over any states that are degenerate with them. Those within 0.3 eV can differ, since a flatter band nearby can outweigh that state.", "The rest of the states lies in shells that aren't named, such as most elements' outer s, or in no orbital, as between the atoms. Most metals' empty p shells aren't projected on, so their neighbours' counts and shares take in part of that weight.", "The empty d shell of Cs isn't projected on, so the other atoms' shares take in part of that weight.", "These states are calculated without spin–orbit coupling, which would split Cs 5p.", "The remaining notes are on the crystal's structure and ground state.", "In our tests on five chlorides and bromides, the gap in r²SCAN with a U was up to 1.5 eV too narrow.", "r²SCAN+U+rVV10 can choose the wrong magnetic order, or give one to a crystal that really has none."], "caution": "The crystal's structure or ground state is in some doubt; see the notes after the results.", "values": {"filled_shells": {"Cs 5p": {"electrons_per_atom": 6.0, "centre_eV": -7.53, "lower_mark_eV": -7.7, "upper_mark_eV": -7.2}, "Ge 4s": {"electrons_per_atom": 1.9, "centre_eV": -5.92, "lower_mark_eV": -9.5, "upper_mark_eV": -0.4}, "Ge 4p": {"electrons_per_atom": 1.5, "centre_eV": null, "lower_mark_eV": null, "upper_mark_eV": -2.6}, "V 3d": {"electrons_per_atom": 3.4, "centre_eV": -2.37, "lower_mark_eV": -5.4, "upper_mark_eV": -0.5}, "Cl 3p": {"electrons_per_atom": 5.5, "centre_eV": -3.02, "lower_mark_eV": -4.6, "upper_mark_eV": -1.7}}, "shares_within_0.3_eV_of_the_valence_band_top_percent": {"Cl 3p": 52, "V 3d": 28, "Ge 4s": 18, "the rest": 2}, "shares_within_0.3_eV_of_the_conduction_band_bottom_percent": {"V 3d": 80, "Cl 3p": 15, "Ge 4s": 2, "Ge 4p": 1, "the rest": 2}, "shares_of_the_highest_filled_state_percent": {"Cl 3p": 53, "V 3d": 27, "Ge 4s": 19, "the rest": 2}, "shares_of_the_lowest_empty_state_percent": {"V 3d": 87, "Cl 3p": 11, "Ge 4p": 1, "the rest": 2}, "other_spins_edge_below_the_valence_band_top_eV": 0.51, "other_spins_edge_above_the_conduction_band_bottom_eV": 1.42, "top_and_bottom_have_opposite_spins": false}, "structure": {"cell": {"a": 6.552, "c": 7.679}, "sites": [["Cs", "1a", 0, 0, 0], ["Ge", "1d", "1/3", "2/3", 0.5], ["V", "1f", "2/3", "1/3", 0.5], ["Cl", "6l", 0.3768, 0.0276, 0.6814]], "relaxed_in": "r²SCAN+U+rVV10 (U = 1 eV on V)", "starting_structure": "a calculated one from the Alexandria database"}, "ground_state": {"method": "r²SCAN+U+rVV10", "program": "our DFT code", "energy_above_hull_meV_per_atom": 88, "magnetic_order": "ferromagnetic", "kind_of_order_is_decided_in_this_method": false}, "notes_on_the_results": {"notes": ["Part of Ge 4p lies far down, among the s bands, which pull its lower mark down to −15.3 eV, and can pull its centre too, which comes out at −5.74 eV, so neither is given as a value.", "The highest energy at which Cs 5p holds most of the states is −7.32 eV, and the next band begins 2.55 eV above that.", "The remaining notes are on the crystal's structure and ground state.", "The magnetic order is undecided, since the lowest states are too close to rank with confidence.", "The electrons with a U may settle in several states, and this is the lowest that a search found in this cell."]}, "run_times": {"this_property": ["Our DFT code, r²SCAN+U+rVV10 single point with density of states (9 atoms, 100 k-points, 800-point k-mesh for the density of states, spin-polarised): 77 s on 16 vCPUs (Intel Xeon)."]}}